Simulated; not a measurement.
{"formula": "K2MgMo2O8·2H2O", "space_group": "P-1", "property": "band gap", "method": {"name": "HSE06, without phonons or spin–orbit coupling, but for the values that name the coupling", "program": "dft"}, "notes": ["HSE06's band edges were sought on its k-mesh, at points where the ground state's bands lie at or near their edges, and where its own levels pointed to a narrower gap. So a place that symmetry doesn't fix is usually taken from those bands, and is only rough.", "Coordinates of k are in the reciprocal axes of the conventional cell."], "caution": "The crystal's structure or ground state is in some doubt; see the notes after the results.", "structure": {"cell": {"a": 5.862, "b": 6.486, "c": 7.7, "alpha": 110.9, "beta": 96.28, "gamma": 109.25}, "sites": [["K", "2i", 0.3383, 0.7108, 0.2425], ["Mg", "1a", 0, 0, 0], ["Mo", "2i", 0.3281, 0.6634, 0.7619], ["O", "2i", 0.0515, 0.986, 0.2672], ["O", "2i", 0.1007, 0.7055, 0.8917], ["O", "2i", 0.2378, 0.3507, 0.6255], ["O", "2i", 0.3547, 0.8128, 0.613], ["O", "2i", 0.3783, 0.2318, 0.0722], ["H", "2i", 0.0745, 0.1317, 0.7041], ["H", "2i", 0.123, 0.1314, 0.389]], "relaxed_in": "r²SCAN", "starting_structure": "a calculated one from the Materials Project"}, "values": {"band_gap_eV": 5.91, "gap_type": "indirect", "valence_top_at": "zone-boundary point k = (0, 0, 0.5)", "conduction_bottom_at": "Γ", "least_direct_gap_eV": 5.95, "least_direct_gap_at": "near k = (−0.03, 0.01, 0.13)", "band_gap_with_spin_orbit_eV": 5.91}, "ground_state": {"method": "r²SCAN", "program": "dft", "energy_above_hull_meV_per_atom": 0, "band_gap_eV": 4.81, "magnetic_order": "none"}, "notes_on_the_results": {"notes": ["Spin–orbit coupling doesn't change the gap in r²SCAN on this structure, and so is taken not to change HSE06's.", "The remaining notes are on the crystal's structure and ground state.", "Learned potentials relaxed some other structures of this formula and put them higher, and DFT didn't calculate them, so one may still be lower."], "on_the_method": {"known_error": "In our tests on 35 oxides of early transition metals to which it gave over 4 eV, HSE06's gap was always wider than the measured one, mostly an edge of absorption, by 1.0 eV on average."}}, "run_times": {"this_property": ["HSE06 single point with band energies (19 atoms, 24 k-points, bands at 6 k-points): 18 s on 16 vCPUs (AMD EPYC).", "r²SCAN+SOC single point with band energies (19 atoms, 48 k-points, with a search for the band edges over many further k-points): 13 s on 16 vCPUs (AMD EPYC).", "Together these used 8.3 vCPU-minutes.", "Of these, the runs added for a study of the band edges with spin–orbit coupling (methods run: r²SCAN+SOC) used 3.5 vCPU-minutes.", "A calculation may also rest on runs that weren't added for it."]}}